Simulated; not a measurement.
{"formula": "La3IrSn3", "space_group": "C2/m", "property": "Mössbauer parameters", "of": {"nucleus": "119Sn"}, "method": {"name": "r²SCAN", "program": "dft", "known_error": "In our tests its isomer shifts missed 27 measured ones by 0.12 mm/s on average, and its splittings were typically a quarter off, and too large for tin(II)."}, "notes": ["The parameters are for atoms at rest. Velocities are for the γ ray of 23.87 keV. The splitting has the sign of eQVzz, for the excited level's tabulated quadrupole moment Q of −132 mb (Stone, IAEA, INDC(NDS)-0833, 2021). A site's number counts its element's sites in the structure's order.", "The hyperfine field rests on the calculated magnetic order, leaves out its orbital and dipolar parts, and isn't given as a value. At Sb in Pd₂MnSb it was 15% too large (Phys. Rev. C 13, OSTI 7362589).", "The isomer shift is against CaSnO₃ or SnO₂, from the density at the nucleus by a straight line that is fitted to the measured shifts of 27 sites. How well it ranks similar crystals hasn't been tested.", "Spin–orbit coupling is left out, which can move the gradients at and beside Ir and Sn. In our tests it moved some heavy elements' by next to nothing, and Bi's in Bi₂Se₃ by over half.", "The gradients are those of the magnetic state, whose order, uneven filling of the orbitals or slight distortion can give a site a gradient or an asymmetry that the structure's symmetry forbids.", "Where the asymmetry is near 1, the signs and Vzz's axis say little.", "The remaining notes are on the crystal's structure and ground state.", "r²SCAN can give a metal moments that are too large, or that the real one lacks, and can choose the wrong order."], "caution": "The crystal's structure or ground state is in some doubt; see the notes after the results.", "values": {"sites": {"Sn1": {"isomer_shift_mm_per_s": 1.84, "quadrupole_splitting_mm_per_s": -1.53, "Vzz_1e21_V_per_m2": 18.4, "asymmetry": 0.0, "Vzz_axis": "at 81° to its shortest bond (to Ir)", "contact_hyperfine_field_T": null}, "Sn2": {"isomer_shift_mm_per_s": 1.97, "quadrupole_splitting_mm_per_s": 1.41, "Vzz_1e21_V_per_m2": -15.4, "asymmetry": 0.81, "Vzz_axis": "along b", "contact_hyperfine_field_T": null}, "Sn3": {"isomer_shift_mm_per_s": 1.87, "quadrupole_splitting_mm_per_s": -1.47, "Vzz_1e21_V_per_m2": 17.7, "asymmetry": 0.11, "Vzz_axis": "towards a neighbouring Sn", "contact_hyperfine_field_T": null}}, "mean_isomer_shift_mm_per_s": 1.89}, "structure": {"cell": {"a": 11.689, "b": 4.666, "c": 15.626, "beta": 109.56}, "sites": [["La", "4i", 0.0203, 0, 0.3843], ["La", "4i", 0.1025, 0, 0.9223], ["La", "4i", 0.2447, 0, 0.2447], ["Ir", "4i", 0.2482, 0, 0.617], ["Sn", "4i", 0.3403, 0, 0.4676], ["Sn", "4i", 0.3839, 0, 0.9224], ["Sn", "4i", 0.4641, 0, 0.7608]], "relaxed_in": "r²SCAN", "starting_structure": "a guess, made by putting other elements into a known structure and scaling its cell"}, "ground_state": {"method": "r²SCAN", "program": "dft", "energy_above_hull_meV_per_atom": 27, "magnetic_order": "antiferromagnetic", "kind_of_order_is_decided_in_this_method": false}, "notes_on_the_results": {"notes": ["At Sn1 the calculation gives a contact hyperfine field of size 0.5 T.", "At Sn2 the calculation gives a contact hyperfine field of size 10.4 T.", "At Sn3 the calculation gives a contact hyperfine field of size 1.4 T.", "By Löwdin's projections, Sn1's valence shell holds 1.40 s and 2.81 p electrons, of which the p orbital along the axis of Vzz holds 0.83 electrons, and the two across it 0.99 each on average; Sn2's valence shell holds 1.37 s and 2.94 p electrons, of which the p orbital along the axis of Vzz holds 1.12 electrons, and the two across it 0.91 each on average; Sn3's valence shell holds 1.36 s and 3.02 p electrons, of which the p orbital along the axis of Vzz holds 0.85 electrons, and the two across it 1.08 each on average. These counts move charge from anions to cations, so they compare only between sites with like neighbours, and to about 0.03 electron. In our tests such counts followed large changes of a gradient, but not always those of about 10%. In a few test crystals an s electron was worth about +3.6 mm/s of shift, and a p electron −0.4.", "The remaining notes are on the crystal's structure and ground state.", "The magnetic order is undecided, since the lowest states are too close to rank with confidence."]}, "run_times": {"this_property": ["r²SCAN single point with electric field gradients, 2 runs (28 atoms, spin-polarised): 96 s (80 k-points) and 5.3 min (150 k-points) on 16 vCPUs.", "r²SCAN single point (28 atoms, 150 k-points, spin-polarised): 2.8 min on 16 vCPUs (AMD EPYC).", "Together these used 2.6 vCPU-hours."]}}